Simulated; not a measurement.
{"formula": "MgZr", "space_group": "Pmmn", "property": "electric field gradients and quadrupole couplings", "method": {"name": "r²SCAN", "program": "dft", "known_error": "In our tests on 74 crystals, none a known magnet or with a U, 83 quadrupole couplings lay typically 10% from the measured ones, but small ones can be far off, and in four salts with nearly degenerate d orbitals Fe's Mössbauer splittings were mostly 1.6 to 3 times too large."}, "notes": ["The gradients are for atoms at rest. Vzz is the tensor's principal value of largest size. A coupling is the size of eQVzz/h, for the isotope's tabulated quadrupole moment Q (Stone, IAEA, INDC(NDS)-0833, 2021). A site's number counts its element's sites in the structure's order.", "The gradients are those of the magnetic state, whose order, uneven filling of the orbitals or slight distortion can give a site a gradient or an asymmetry that the structure's symmetry forbids. Where it makes a site's atoms differ, the largest is given. An NQR line leaves out the hyperfine field of that order, which would split it."], "caution": "Some of these results are doubtful; see the notes after them.", "structure": {"origin_choice": 2, "cell": {"a": 3.139, "b": 5.197, "c": 11.286}, "sites": [["Mg", "2a", 0.25, 0.25, 0.0496], ["Mg", "2b", 0.25, 0.75, 0.2011], ["Zr", "2a", 0.25, 0.25, 0.5462], ["Zr", "2b", 0.25, 0.75, 0.6959]], "relaxed_in": "r²SCAN", "starting_structure": "a calculated one from the Open Quantum Materials Database"}, "values": {"sites": {"Mg1": {"Vzz_1e21_V_per_m2": -0.44, "asymmetry": 0.38, "Vzz_axis": "along c", "isotope": "25Mg", "quadrupole_coupling_size_MHz": 2.11, "highest_NQR_line_MHz": 0.617}, "Mg2": {"Vzz_1e21_V_per_m2": -0.47, "asymmetry": 0.64, "Vzz_axis": "along b", "isotope": "25Mg", "quadrupole_coupling_size_MHz": 2.27, "highest_NQR_line_MHz": 0.639}, "Zr1": {"Vzz_1e21_V_per_m2": 2.97, "asymmetry": 0.02, "isotope": "91Zr", "quadrupole_coupling_size_MHz": 12.6, "highest_NQR_line_MHz": 3.79}, "Zr2": {"Vzz_1e21_V_per_m2": 4.38, "asymmetry": 0.32, "isotope": "91Zr", "quadrupole_coupling_size_MHz": 18.7, "highest_NQR_line_MHz": 5.49}}}, "ground_state": {"method": "r²SCAN", "program": "dft", "energy_above_hull_meV_per_atom": 35, "magnetic_order": "antiferromagnetic", "kind_of_order_is_decided_in_this_method": false}, "notes_on_the_results": {"notes": ["At Zr1 and Zr2, a coarser mesh of k-points may change the gradient by up to a quarter, or by 0.04 × 10²¹ V/m² where it is small.", "The remaining notes are on the crystal's structure and ground state.", "The crystal lies 35 meV per atom above another structure of this formula, one from OQMD in space group P4/nmm.", "The magnetic order is undecided, since the lowest states are too close to rank with confidence. DFT often gives a metal weak moments that the real one lacks, so this one's may not be real."]}, "run_times": {"this_property": ["r²SCAN single point with electric field gradients, 2 runs (8 atoms, spin-polarised): 74 s (1,008 k-points) and 3.0 min (2,090 k-points) on 16 vCPUs (AMD EPYC)."]}}